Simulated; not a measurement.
{"formula": "EuCrPoO6", "space_group": "P-31c", "property": "Bader charges", "method": {"name": "r²SCAN, with Bader's analysis of the density", "program": "our DFT code", "known_error": "In our tests on over 100 crystals, our DFT code's and VASP's mean charges of an element differed by 0.01 e in the median, and by about 0.3 e at most, in perchlorates, where our DFT code's match a calculation with all the electrons."}, "notes": ["A Bader charge is not an oxidation state: in a salt it's usually smaller, and in an alloy it also counts how the atoms share the space.", "Our own script averages the atoms' charges, and gives any maximum of the density on a bond between two like atoms of a non-metal or metalloid to those atoms.", "Electrons between the atoms, as in an electride, count as an atom's unless the density has a maximum there.", "The values leave out spin–orbit coupling.", "The remaining notes are on the crystal's structure and ground state.", "Nearly all the compounds of Po from which the hull is built are copies of like elements' compounds, so a missing competing phase is likelier than usual.", "r²SCAN can make the volume of a compound of divalent Eu 5% too small. It also binds trivalent Eu too weakly, by about 0.6 eV for each Eu atom beyond its usual error, in our test against measurement.", "The ground state's band edges weren't searched for again with spin–orbit coupling, so its gap with that may be too wide. The ground state's two gaps alone don't show whether spin–orbit coupling has inverted the bands.", "r²SCAN can give a metal moments that are too large, or that the real one lacks, and can choose the wrong order."], "caution": "The crystal's structure or ground state is in some doubt; see the notes after the results.", "values": {"mean_charges_e": {"Eu": 2.14, "Cr": 1.98, "Po": 2.86, "O": -1.16}, "mean_basin_volumes_Å3": {"Eu": 16.3, "Cr": 7.1, "Po": 12.5, "O": 14.2}}, "structure": {"cell": {"a": 5.27, "c": 10.056}, "sites": [["Eu", "2b", 0, 0, 0], ["Cr", "2c", "1/3", "2/3", 0.25], ["Po", "2d", "2/3", "1/3", 0.25], ["O", "12i", -0.0196, 0.354, 0.6407]], "relaxed_in": "r²SCAN", "starting_structure": "a guess, made by putting other elements into another crystal's structure, with its cell estimated from like compounds, by learned potentials and a fit to DFT's volumes"}, "ground_state": {"method": "r²SCAN", "program": "our DFT code", "energy_above_hull_meV_per_atom": 178, "magnetic_order": "antiferromagnetic"}, "notes_on_the_results": {"notes": ["The remaining notes are on the crystal's structure and ground state.", "Its Eu has a moment of about 6 μB, which marks it as trivalent, or nearly so. The real trivalent ion has no moment in its ground state, since its orbital moment, which is left out here, cancels its spin. r²SCAN also puts its one empty majority-spin 4f level at or just above the Fermi level, which closes any real gap or makes it far too narrow.", "In its magnetic order, a distortion strains the crystal by up to 0.5% and shifts atoms by up to 0.03 Å, which is averaged out in the structure that is given.", "r²SCAN puts europium's filled 4f states too high, which often closes a gap. In that functional the crystal's electrons nearly fill whole bands, so the real one may well be a semiconductor."]}, "run_times": {"this_property": ["Our DFT code, r²SCAN single point with Bader charges (36 atoms, 180 k-points, spin-polarised): 7.6 min on 16 vCPUs (Intel Xeon)."]}}